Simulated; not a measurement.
{"material": "W", "structure_type": "bcc", "space_group": "Im-3m (229)", "method": "Plane-wave PAW DFT, on a perfect, fully ordered crystal. r²SCAN, PBEsol and RPBE each relaxed it at 0 K within its space group, and searched its primitive cell for a lower electronic or magnetic state. Each keeps its own lattice. The main method is r²SCAN, whose lattice and moments any further method takes, with no such search. Spin–orbit coupling is left out unless it's named. Each film or square line is a flawless single crystal at 295 K, with the bulk's bands, and with walls that are assumed to scatter every electron diffusely. Grain boundaries, liners, surface states and confinement are left out, so the narrowest widths only show that model's limit. It's solved in the relaxation-time approximation, in which each state takes the transport time of the nearest patch of the Fermi surface in the bulk's full Boltzmann solution for scattering by phonons. A mean is over 192 evenly spread orientations, as for long grains in series.", "lab_check": "This model passed its lab check on elemental metals' films. With diffuse faces the main method differed from 16 measured rises in resistivity of thin single-crystal films, of 6 elemental metals and nearly all from one laboratory, by 39% on average (12 too low), where our limit for passing is 50%, and gave about half of the one magnet's. It differed from 12 less certain values by a factor of 1.5 on average. An earlier study of this model missed a stricter limit on more films. Lines are unchecked. No compound has a firm check.", "conventional_cell_by_method": {"r²SCAN": {"a_A": 3.169}, "PBEsol": {"a_A": 3.1544}, "RPBE": {"a_A": 3.1972}}, "primitive_cell_in_r²SCAN": {"vectors_A": [[-1.5845, 1.5845, 1.5845], [1.5845, -1.5845, 1.5845], [1.5845, 1.5845, -1.5845]], "fractional_sites": [["W", 0.0, 0.0, 0.0]]}, "largest_difference_from_a_fuller_solution_on_the_Cartesian_axes_at_5_to_20_nm_percent": {"r²SCAN": 1.5, "PBEsol": 1.6, "RPBE": 1.3, "r²SCAN with spin–orbit coupling": 1.0}, "widths_nm": [2, 3, 4, 5, 7, 10, 15, 20, 30, 50], "mean_resistivity_uohm_cm": {"r²SCAN": {"bulk": 4.92, "film": [23.3, 17.8, 15.0, 13.1, 11.0, 9.24, 7.83, 7.09, 6.34, 5.74], "line": [47.4, 33.5, 26.5, 22.2, 17.3, 13.6, 10.7, 9.19, 7.71, 6.54]}, "PBEsol": {"bulk": 5.04, "film": [21.6, 16.7, 14.1, 12.5, 10.5, 8.93, 7.65, 6.98, 6.31, 5.77], "line": [43.0, 30.6, 24.3, 20.5, 16.1, 12.8, 10.2, 8.86, 7.53, 6.48]}, "RPBE": {"bulk": 5.54, "film": [24.0, 18.5, 15.6, 13.8, 11.6, 9.84, 8.42, 7.69, 6.94, 6.35], "line": [47.5, 33.8, 26.9, 22.7, 17.8, 14.1, 11.2, 9.75, 8.29, 7.13]}, "r²SCAN with spin–orbit coupling": {"bulk": 5.35, "film": [26.6, 20.3, 17.0, 14.9, 12.4, 10.4, 8.73, 7.88, 7.01, 6.31], "line": [54.4, 38.3, 30.2, 25.3, 19.7, 15.4, 12.0, 10.3, 8.6, 7.24]}}, "least_and_most_of_the_orientations_tried_in_r²SCAN_uohm_cm": {"film": {"5 nm": [9.58, 15.6], "10 nm": [7.45, 10.7], "20 nm": [6.23, 7.85]}, "line": {"5 nm": [14.2, 25.1], "10 nm": [10.0, 15.2], "20 nm": [7.67, 10.1]}}, "by_top_face_in_r²SCAN_uohm_cm": {"(001), with the current along [100]": {"film": {"5 nm": 15.5, "10 nm": 10.7, "20 nm": 7.85}, "line": {"5 nm": 24.6, "10 nm": 15.2, "20 nm": 10.1}}, "(001), with the current at right angles to [100]": {"film": {"5 nm": 15.5, "10 nm": 10.7, "20 nm": 7.85}, "line": {"5 nm": 24.6, "10 nm": 15.2, "20 nm": 10.1}}, "(110), with the current along [1-11]": {"film": {"5 nm": 9.6, "10 nm": 7.59, "20 nm": 6.37}, "line": {"5 nm": 14.2, "10 nm": 10.0, "20 nm": 7.67}}, "(110), with the current at right angles to [1-11]": {"film": {"5 nm": 10.5, "10 nm": 8.14, "20 nm": 6.7}, "line": {"5 nm": 21.7, "10 nm": 13.2, "20 nm": 8.95}}, "(111), with the current along [10-1]": {"film": {"5 nm": 14.0, "10 nm": 9.5, "20 nm": 7.12}, "line": {"5 nm": 23.5, "10 nm": 14.2, "20 nm": 9.48}}, "(111), with the current at right angles to [10-1]": {"film": {"5 nm": 14.0, "10 nm": 9.5, "20 nm": 7.12}, "line": {"5 nm": 21.7, "10 nm": 13.2, "20 nm": 8.95}}}, "mean_resistivity_of_a_10_nm_line": {"range_across_methods_as_percent_of_their_mean": 18.0, "over_copper's_in_the_same_functional": {"r²SCAN": 1.67, "PBEsol": 1.6, "RPBE": 1.63, "r²SCAN with spin–orbit coupling": 1.9}}, "mean_resistivity_of_a_5_nm_line": {"range_across_methods_as_percent_of_their_mean": 21.0, "over_copper's_in_the_same_functional": {"r²SCAN": 1.53, "PBEsol": 1.43, "RPBE": 1.47, "r²SCAN with spin–orbit coupling": 1.75}}, "run_times": ["r²SCAN relaxation of the crystal, with a search for lower electronic states, in the DFT code (1 atoms): 16 s on 16 vCPUs (AMD EPYC).", "PBEsol relaxation of the crystal, with a search for lower electronic states, in the DFT code (1 atoms): 10 s on 32 vCPUs (AMD EPYC).", "RPBE relaxation of the crystal, with a search for lower electronic states, in the DFT code (1 atoms): 10 s on 32 vCPUs (AMD EPYC).", "r²SCAN phonons and phonon-limited resistivity, in the DFT code (1 atoms): 92 s on 32 vCPUs (AMD EPYC).", "PBEsol phonons and phonon-limited resistivity, in the DFT code (1 atoms): 67 s on 32 vCPUs (AMD EPYC).", "RPBE phonons and phonon-limited resistivity, in the DFT code (1 atoms): 81 s on 32 vCPUs (AMD EPYC).", "r²SCAN with spin–orbit coupling phonons and phonon-limited resistivity, in the DFT code (1 atoms): 287 s on 32 vCPUs (AMD EPYC)."]}